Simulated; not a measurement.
{"formula": "RuSi", "space_group": "Pm-3m", "property": "dilute substitutional solute", "of": {"solute": "Mn"}, "method": {"name": "r²SCAN supercell, relaxed in a fixed cell and corrected for its strain", "program": "dft", "known_error": "In pure non-magnetic metals, plain r²SCAN missed 22 measured heats of solution by 0.13 eV on average and up to 0.5, 32 changes of volume by 0.6 Å³ and up to 3.8, with transition metals' the worst, and 18 bindings with a vacancy by 0.07 eV and up to 0.2, and all three heats at saturation were 0.3 to 0.7 eV too high; no compound was checked."}, "notes": ["One atom of Mn took the place of one of Si or Ru in a supercell of 64 atoms that repeats every 10.1 Å, and the atoms were relaxed in the fixed cell. Each of two unlike sites was calculated.", "The remaining notes are on the crystal's structure and ground state.", "A real form can lie above another if it is made at high pressure or temperature. DFT can also misrank two forms, as r²SCAN puts rutile above anatase, and hcp Co above bcc."], "values": {"replaces": "Si", "heat_of_solution_from_its_element_eV": -1.26, "chemical_potential_of_the_replaced_atom_for_that_heat_from_its_element_eV": -1.3, "heat_of_solution_at_saturation_eV": -0.17, "change_of_volume_Å3_per_solute_atom": 1.4, "solute_moment_μB": 3.8}, "structure": {"cell": {"a": 2.913}, "sites": [["Ru", "1a", 0, 0, 0], ["Si", "1b", 0.5, 0.5, 0.5]], "relaxed_in": "r²SCAN", "starting_structure": "a calculated one from the Materials Project"}, "ground_state": {"method": "r²SCAN", "program": "dft", "energy_above_hull_meV_per_atom": 10, "magnetic_order": "none"}, "notes_on_the_results": {"notes": ["Its heat of solution on Si is −1.26 eV, counted from antiferromagnetic δ-Mn (space group Im-3m, lower in r²SCAN than its usual form), so dissolving it gives off heat. That is for the growth of the host that favours the solute most, with a chemical potential, counted from the element at 0 K, of −1.30 eV for Si, in equilibrium with elemental Ru. The heat would be 0.00 eV on Ru, in the growth that favours each. So those differences needn't be site preferences. The Mn prefers the site of Si to that of Ru by 2.05 eV where the host is grown poorest in Si, and the site of Si to that of Ru by 0.49 eV where it is poorest in Ru. At saturation the heat on Si is −0.17 eV, with chemical potentials, counted from the elements at 0 K, of −0.31 eV for Mn and −0.52 eV for Si, in equilibrium with solid MnRu₄Si₃ from our own calculations. That heat depends on how stable solid MnRu₄Si₃ really is, for which only a predicted structure was used. With little or no cost even then, it may dissolve far beyond the dilute limit, or form a compound that isn't listed.", "With the Mn on Si, relaxing moves the nearest atoms: 8 Ru by 0.06 Å outwards; 6 Si by 0.04 Å inwards. The Mn stays on the site, and as nearest neighbours has 8 Ru at 2.58 Å and 6 Si at 2.87 Å. By the cell's stress and the host's bulk modulus, each atom of Mn would swell the crystal by 1.4 Å³, or 11% of a mean atom's volume. The Mn has a moment of 3.76 μB. A real solute's may fluctuate or be screened, which this calculation can't show, and its size and heat depend on it. The cell has a net moment of 4.31 μB, along the solute's.", "On Ru the Mn would change the volume by −4.0 Å³, has next to no moment, and has 8 Si at 2.45 Å and 6 Ru at 2.92 Å.", "No site between the atoms was calculated. Each cell was relaxed again after the Mn had been pushed 0.3 Å off its place, so that no symmetry could hold it. That gained no more than 0.02 eV. A lower form may still have been missed. Zero-point motion and the entropy of vibrations are left out.", "The remaining notes are on the crystal's structure and ground state.", "The crystal lies 10 meV per atom above another structure of this formula, one from the Materials Project in space group P2_13."]}, "run_times": {"this_property": ["Choice of a supercell: 3 s on 16 vCPUs (AMD EPYC).", "r²SCAN single point, 3 runs (2 atoms, 6,912 k-points): 5 to 6 s each on 4 vCPUs (AMD EPYC), summing to 16 s.", "r²SCAN single point, 4 runs (64 atoms): from 21 s (3×3×3 k-mesh, spin-polarised) to 66 s (6×6×6 k-mesh, spin-polarised) on 16 vCPUs (AMD EPYC), summing to 2.6 min.", "r²SCAN relaxation in a fixed cell, 9 runs (64 atoms, 3×3×3 k-mesh): from 15 s (4 steps) to 3.4 min (spin-polarised, 5 steps) on 16 vCPUs (AMD EPYC), summing to 8.3 min.", "Together these used 3.0 vCPU-hours.", "Its runs, timed or not, include those on the perfect crystal, but not any shared ones behind its elements' energies and its competing phases."]}}